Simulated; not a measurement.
{"material": "amorphous Si₃₇Ta₃₃Hf₃₀ oxide", "family": "amorphous high-κ oxides", "design": {"base": "Ta", "second": "Hf", "second_percent": 30, "third": "Si", "third_percent": 37, "fourth": null, "fourth_percent": 0, "nitrogen": 0}, "nominal_atomic_percent": {"Hf": 9.48, "O": 68.4, "Si": 11.69, "Ta": 10.43}, "method": "One cell of this glass, which learned potentials quenched from the melt and DFT then relaxed. One cell's values scatter about the glass's. Springs kept the hot anions from pairing. So fast a quench leaves more disorder than a real glass has, and the composition may really crystallise or unmix. VASP then calculated the cells in r²SCAN+rVV10 at one k-point, without spin. A cell counts as relaxed if no force is over 0.15 eV/Å. A learned potential proposes how the ions follow a strain or a field, and directions in which it slides are pinned. That can leave one cell's modulus a fifth too high. The moduli are Voigt's averages, an upper bound. Neighbours are counted within 1.32 times the cation's usual distance to its three nearest anions, and their means are over the cations. The mean bond length averages each kind of bond's median. The formation energy is from the elements' crystals and molecules, whose runs had their own cutoff and k-meshes, with no correction. The electrons' responses are plain r²SCAN's. The spectrum is of independent electrons on a finer mesh, with the empty bands raised by HSE06's shift. Tauc's line is fitted where α is 30,000 to 200,000 per cm, and no gap is given where it ends well below the cells' lowest transitions. The index is at 633 nm, from ε∞ in a finite field, with that spectrum's dispersion.", "check_against_measurements": {"summary": "Against measurements on dense films and bulk glasses of oxides and oxynitrides, this method's mean error, and its root-mean-square error in a change, were: density 1% low and 5% (45 cases); Young's modulus 18% low and 21% (29 cases); index 1% high and 3% (34 cases); dielectric constant κ 3% low and 37% (76 cases); Tauc gap 13% low and 23% (31 cases, and 1 with no value). Over amorphous materials of all sorts, they were 1% high and 2% for 50 bond lengths, and 1% high and 13% for 53 coordination numbers. No formation energy or thermal conductivity was compared.", "properties": {"density": {"bar": "met", "least_change_taken_as_resolved": "12%"}, "Young's modulus": {"bar": "missed, with an error in a change of 21% (23% among films), against a bar of 11% and 64% for predicting no change", "least_change_taken_as_resolved": "26%"}, "refractive index": {"bar": "missed, with an error in a change of 4.1% among films, against a bar of 3.5% and 19% for predicting no change", "least_change_taken_as_resolved": "7%"}, "dielectric constant κ": {"bar": "missed, with an error in a change of 37% (45% among films), against a bar of 15% and 90% for predicting no change", "least_change_taken_as_resolved": "57%"}, "Tauc gap": {"bar": "missed, with an error in a change of 23%, against a bar of 9% and 39% for predicting no change", "least_change_taken_as_resolved": "26%"}, "mean bond length": {"bar": "missed, with an error in a change of 2.7% among films, against a bar of 2% and 22% for predicting no change", "least_change_taken_as_resolved": "4%"}, "mean coordination number": {"bar": "missed, with an error in a change of 13% (15% among films), against a bar of 10% and 69% for predicting no change", "least_change_taken_as_resolved": "17%"}}}, "atoms_in_the_cell": {"Hf": 10, "O": 69, "Si": 12, "Ta": 10}, "density_g_per_cm3": 6.167, "youngs_modulus_gpa": 95.79, "mean_coordination": 4.938, "mean_bond_length_angstrom": 1.89, "formation_energy_ev_per_atom": -3.176, "static_dielectric_constant": 12.187, "refractive_index": 1.878, "tauc_gap_ev": 5.023, "bulk_modulus_gpa": 71.079, "shear_modulus_gpa": 37.553, "electronic_dielectric_constant": 3.425, "hse06_gap_between_levels_at_gamma_ev": 5.182, "failures": [], "structure_from_the_learned_potential": {"cubic_cell_side_angstrom": 11.109, "positions_angstrom": {"Hf": [[2.953, 9.238, 2.985], [9.36, 10.559, 2.61], [9.995, 3.197, 6.238], [5.025, 11.011, 5.556], [6.87, 8.075, 2.26], [3.939, 4.62, 6.786], [2.182, 1.44, 6.66], [2.736, 2.454, 9.704], [5.465, 0.79, 8.845], [8.118, 0.947, 11.079]], "O": [[1.467, 10.31, 10.676], [10.908, 8.336, 10.772], [2.213, 11.07, 2.675], [2.062, 2.614, 3.281], [8.599, 7.198, 10.048], [6.52, 0.236, 7.059], [7.254, 5.091, 8.76], [9.882, 10.65, 4.445], [5.604, 9.126, 6.283], [10.049, 2.715, 8.135], [0.766, 4.816, 3.622], [8.548, 7.313, 1.604], [8.167, 9.477, 8.3], [10.918, 6.14, 1.437], [1.552, 9.251, 4.416], [3.808, 8.329, 10.15], [1.523, 9.414, 8.079], [7.978, 2.899, 10.384], [2.54, 5.713, 10.993], [4.915, 7.377, 2.819], [6.075, 8.235, 0.431], [9.795, 5.096, 6.873], [2.588, 7.091, 3.974], [3.99, 5.811, 8.401], [4.518, 9.943, 3.995], [2.981, 4.538, 4.965], [4.745, 6.351, 5.752], [1.658, 0.895, 8.676], [4.015, 0.592, 7.315], [3.284, 1.11, 4.887], [8.94, 1.292, 1.902], [2.009, 8.469, 1.357], [10.918, 9.903, 1.691], [2.867, 3.142, 7.751], [10.1, 2.638, 4.149], [4.202, 1.445, 2.19], [7.607, 6.978, 7.117], [3.178, 3.222, 0.336], [1.402, 7.064, 8.647], [7.11, 7.509, 4.298], [8.054, 3.219, 5.783], [9.78, 5.091, 9.739], [9.158, 0.301, 6.761], [6.023, 1.363, 4.621], [7.415, 3.17, 3.044], [5.42, 3.512, 6.38], [7.553, 9.827, 2.65], [4.429, 10.15, 0.994], [6.152, 1.051, 0.437], [1.238, 7.27, 6.255], [10.219, 7.594, 8.182], [10.724, 9.159, 6.445], [0.533, 0.542, 6.185], [7.562, 5.087, 0.504], [3.853, 0.922, 10.458], [10.522, 10.377, 9.062], [9.369, 5.097, 3.154], [3.474, 5.015, 2.213], [5.043, 4.993, 11.078], [7.608, 0.775, 9.067], [1.039, 3.112, 5.754], [9.869, 3.805, 0.873], [8.589, 10.073, 0.011], [5.342, 2.818, 9.327], [10.999, 7.198, 3.929], [5.564, 4.659, 3.966], [5.552, 10.122, 9.668], [10.059, 1.368, 10.629], [0.962, 3.258, 10.002]], "Si": [[10.8, 5.875, 3.022], [5.011, 9.188, 10.856], [1.026, 10.544, 9.14], [1.23, 7.713, 4.701], [7.959, 10.975, 7.742], [0.8, 9.223, 0.622], [4.624, 0.679, 0.814], [2.943, 1.25, 3.235], [0.563, 8.171, 7.469], [3.602, 4.712, 0.644], [1.66, 3.738, 4.365], [10.396, 10.641, 5.962]], "Ta": [[9.203, 3.2, 2.645], [6.498, 3.134, 4.784], [4.175, 5.926, 3.684], [9.355, 9.006, 9.786], [2.931, 6.809, 9.553], [9.218, 5.962, 0.464], [6.287, 7.495, 5.903], [6.562, 4.148, 10.167], [10.236, 3.086, 10.021], [8.961, 6.109, 8.207]]}}, "structure_relaxed_by_dft": {"cubic_cell_side_angstrom": 11.068, "positions_angstrom": {"Hf": [[3.013, 9.135, 2.962], [9.314, 10.498, 2.56], [9.984, 3.159, 6.218], [4.996, 10.986, 5.553], [6.811, 8.066, 2.26], [3.903, 4.625, 6.769], [2.175, 1.441, 6.638], [2.806, 2.441, 9.648], [5.459, 0.781, 8.833], [8.119, 0.974, 11.029]], "O": [[1.479, 10.254, 10.639], [10.854, 8.3, 10.742], [2.256, 10.972, 2.624], [2.042, 2.572, 3.244], [8.544, 7.166, 10.005], [6.497, 0.266, 7.017], [7.216, 5.072, 8.738], [9.831, 10.587, 4.396], [5.533, 9.115, 6.351], [10.042, 2.699, 8.114], [0.769, 4.8, 3.577], [8.503, 7.309, 1.621], [8.132, 9.447, 8.254], [10.883, 6.155, 1.42], [1.602, 9.229, 4.409], [3.793, 8.268, 10.126], [1.537, 9.392, 8.031], [7.926, 2.901, 10.328], [2.465, 5.637, 10.999], [4.802, 7.412, 2.753], [6.087, 8.153, 0.395], [9.771, 5.064, 6.845], [2.554, 7.04, 3.959], [3.968, 5.759, 8.422], [4.543, 9.891, 3.994], [2.997, 4.497, 4.919], [4.665, 6.366, 5.743], [1.665, 0.905, 8.652], [3.996, 0.612, 7.315], [3.258, 1.083, 4.87], [8.93, 1.291, 1.885], [2.022, 8.383, 1.341], [10.912, 9.849, 1.711], [2.838, 3.141, 7.681], [10.071, 2.618, 4.122], [4.222, 1.422, 2.194], [7.569, 6.942, 7.078], [3.164, 3.15, 0.367], [1.383, 7.046, 8.636], [7.0, 7.54, 4.29], [8.039, 3.201, 5.779], [9.756, 5.078, 9.698], [9.125, 0.317, 6.709], [5.972, 1.391, 4.608], [7.377, 3.162, 3.02], [5.412, 3.549, 6.372], [7.473, 9.828, 2.613], [4.458, 10.071, 1.001], [6.129, 1.044, 0.379], [1.225, 7.226, 6.238], [10.17, 7.576, 8.156], [10.688, 9.125, 6.407], [0.508, 0.576, 6.139], [7.515, 5.073, 0.508], [3.829, 0.863, 10.424], [10.487, 10.349, 9.025], [9.323, 5.095, 3.125], [3.46, 4.944, 2.251], [4.984, 4.979, 0.005], [7.594, 0.777, 9.029], [1.037, 3.113, 5.714], [9.847, 3.814, 0.857], [8.59, 10.056, 0.044], [5.214, 2.819, 9.311], [10.94, 7.191, 3.92], [5.612, 4.731, 3.968], [5.543, 10.049, 9.602], [10.059, 1.382, 10.583], [1.027, 3.293, 9.937]], "Si": [[10.758, 5.871, 3.005], [5.015, 9.116, 10.799], [1.037, 10.513, 9.106], [1.218, 7.703, 4.693], [7.932, 10.948, 7.693], [0.818, 9.168, 0.629], [4.616, 0.65, 0.815], [2.935, 1.211, 3.211], [0.562, 8.14, 7.448], [3.547, 4.653, 0.679], [1.664, 3.718, 4.317], [10.358, 10.603, 5.909]], "Ta": [[9.168, 3.186, 2.627], [6.484, 3.15, 4.782], [4.16, 5.92, 3.681], [9.314, 8.976, 9.747], [2.892, 6.748, 9.571], [9.178, 5.956, 0.467], [6.216, 7.498, 5.92], [6.508, 4.142, 10.148], [10.27, 3.107, 9.982], [8.918, 6.082, 8.164]]}}, "run_times": ["melt and quench on the learned potential PET-MAD-S 1.6 (with VASP's single points, to correct its pressure), 6 runs (98 to 102 atoms): 8,945 to 10,144 s each on 4 vCPUs (AMD EPYC).", "r²SCAN+rVV10 relaxation in VASP, 6 runs (98 to 102 atoms): 297 to 1,402 s each on 16 vCPUs (AMD EPYC, Intel Xeon).", "r²SCAN response to a field in VASP, 4 runs (98 to 102 atoms): 1,187 to 2,396 s each on 16 vCPUs (AMD EPYC, Intel Xeon).", "r²SCAN+rVV10 force constants in VASP, 4 runs (98 to 102 atoms): 445 to 641 s each on 16 vCPUs (AMD EPYC, Intel Xeon).", "r²SCAN+rVV10 elastic constants in VASP, 6 runs (98 to 102 atoms): 928 to 1,579 s each on 16 vCPUs (AMD EPYC, Intel Xeon).", "HSE06 levels in VASP, 4 runs (98 to 102 atoms): 267 to 367 s each on 16 vCPUs (AMD EPYC, Intel Xeon).", "r²SCAN optical spectrum in VASP, 4 runs (98 to 102 atoms): 680 to 1,029 s each on 16 vCPUs (AMD EPYC, Intel Xeon).", "r²SCAN response to a field in VASP (again, by damped steps, as the Born charges had missed their sum rule) (101 atoms): 1,777 s on 16 vCPUs (AMD EPYC)."]}